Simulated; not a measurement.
{"formula": "Pd4Au3", "space_group": "C2/m", "property": "plasma frequency and Fermi velocity", "method": {"name": "r²SCAN", "program": "The DFT code and BoltzTraP2 26.3.1", "known_error": "In our tests on 28 metals, its plasma frequencies missed the measured ones by 13% in the median and were mostly too high, most of all in the magnets Fe and FeSn, at 1.7 and 2.6 times the measured."}, "notes": ["BoltzTraP2 interpolated the bands from 3692 irreducible k-points. The sums over the Fermi surface are at 300 K, without spin–orbit coupling. The plasma frequency is Drude's, unscreened. All electrons are taken to have one mean free path λ, which isn't calculated. Correlations that make electrons heavier are left out."], "structure": {"cell": {"a": 14.049, "b": 2.757, "c": 6.745, "beta": 118.6}, "sites": [["Pd", "4i", 0.1445, 0, 0.828], ["Pd", "4i", 0.4369, 0, 0.5964], ["Au", "2a", 0, 0, 0], ["Au", "4i", 0.2173, 0, 0.2902]], "relaxed_in": "r²SCAN", "starting_structure": "a calculated one from the Alexandria database"}, "values": {"plasma_frequency_eV": 5.13, "rms_fermi_velocity_1e5_m_per_s": 4.62, "resistivity_times_mean_free_path_1e-16_ohm_m2": 9.98, "lowest_plasma_frequency_eV": 4.45, "highest_plasma_frequency_eV": 5.91, "resistivity_times_mean_free_path_along_best_axis_1e-16_ohm_m2": 6.97, "resistivity_times_mean_free_path_along_worst_axis_1e-16_ohm_m2": 13.6}, "ground_state": {"method": "r²SCAN", "program": "dft", "energy_above_hull_meV_per_atom": 99, "magnetic_order": "none"}, "notes_on_the_results": {"notes": ["The plasma frequency is 5.91 eV along b, 4.93 at 16° from [10−1] and 4.45 at 27° from [101], with a root mean square of 5.13. On their own k-mesh, these sums have 0.77 states per eV and atom at the Fermi level.", "The resistivity times λ is 6.97 × 10⁻¹⁶ Ω m² along b, 12.0 at 10° from c and 13.6 at 10° from the normal to the bc plane, with a harmonic mean of 9.98.", "The remaining notes are on the crystal's structure and ground state.", "Another structure of this formula, one from Alexandria in space group Immm, lies 87 meV per atom below the crystal."]}, "run_times": {"this_property": ["r²SCAN single point with band energies, 11 runs (7 atoms, 450 k-points): from 7 s (bands at 320 k-points) to 21 s (bands at 923 k-points) on 16 vCPUs, summing to 2.9 min.", "BoltzTraP2, band interpolation and Boltzmann transport, 3 runs (7 atoms): from 15 s (10 bands, 180 irreducible k-points) to 20 s (11 bands, 1,288 irreducible k-points) on 4 vCPUs (AMD EPYC), summing to 53 s.", "BoltzTraP2, band interpolation and Boltzmann transport (7 atoms, 11 bands, 3,692 irreducible k-points): 49 s on 32 vCPUs (Intel Xeon).", "Together these used 76 vCPU-minutes."]}}